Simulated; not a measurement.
{"formula": "Ca2Pd2Al", "space_group": "Fdd2", "property": "electric field gradients and quadrupole couplings", "method": {"name": "r²SCAN", "program": "our DFT code", "known_error": "In our tests on 74 crystals, 83 quadrupole couplings of various elements lay typically 10% from the measured ones, and within 25% four times in five, though small ones can be far off."}, "notes": ["The gradients are for atoms at rest. Vzz is the tensor's principal value of largest size. A coupling is the size of eQVzz/h, for the isotope's tabulated quadrupole moment Q (Stone, IAEA, INDC(NDS)-0833, 2021).", "The gradient at Pd is what is left of large parts that cancel. In our repeats of gradients over 0.3 × 10²¹ V/m² that passed our other checks, our DFT code's and VASP's sizes differed by over a quarter at 3 of 36 sites of Pd and 12 of 55 of Pt."], "caution": "Some of these results are doubtful; see the notes after them.", "values": {"sites": {"Ca": {"Vzz_1e21_V_per_m2": -2.77, "asymmetry": 0.85, "isotope": "43Ca", "quadrupole_coupling_size_MHz": 2.73, "highest_NQR_line_MHz": 0.54}, "Pd": {"Vzz_1e21_V_per_m2": -10.9, "asymmetry": 0.46, "isotope": "105Pd", "quadrupole_coupling_size_MHz": 174, "highest_NQR_line_MHz": 50.4}, "Al": {"Vzz_1e21_V_per_m2": -2.25, "asymmetry": 0.27, "Vzz_axis": "at 15° to its shortest bond (to Pd)", "isotope": "27Al", "quadrupole_coupling_size_MHz": 7.97, "highest_NQR_line_MHz": 2.36}}}, "structure": {"cell": {"a": 10.035, "b": 15.252, "c": 5.734}, "sites": [["Ca", "16b", 0.0818, 0.2011, 0], ["Pd", "16b", 0.0855, 0.1279, 0.4967], ["Al", "8a", 0, 0, 0.2663]], "relaxed_in": "r²SCAN", "starting_structure": "a guess, made by putting other elements into another crystal's structure, and relaxing or resizing it with learned potentials"}, "ground_state": {"method": "r²SCAN", "program": "our DFT code", "energy_above_hull_meV_per_atom": 15, "magnetic_order": "none"}, "notes_on_the_results": {"notes": ["By Löwdin's projections, Al's p orbital along the axis of Vzz holds 0.86 electrons, and the two across it 0.84 each on average. These counts move charge from anions to cations, so they compare only between sites with like neighbours, and to about 0.03 electron. In our tests an imbalance of under 0.2 electron followed the gradient poorly.", "At Ca and Pd, a coarser mesh of k-points may change the gradient by up to a quarter, or by 0.04 × 10²¹ V/m² where it is small.", "Where the asymmetry is near 1, Vzz's sign and axis say little.", "The remaining notes are on the crystal's structure and ground state.", "The crystal lies 15 meV per atom above another structure of this formula, one from the Materials Project in space group C2/c."]}, "run_times": {"this_property": ["Our DFT code, r²SCAN single point with electric field gradients, 2 runs (10 atoms): 26 s (1,152 k-points) and 55 s (2,025 k-points) on 16 vCPUs (Intel Xeon).", "Our DFT code, r²SCAN single point (10 atoms, 480 k-points): 1.9 min on 4 vCPUs (Intel Xeon).", "Together these used 29 vCPU-minutes."]}}